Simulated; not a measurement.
{"formula": "NaFe(SO4)F·2H2O", "space_group": "P2_1/m", "property": "band gap and magnetic moments under pressure", "method": {"name": "r²SCAN+U (U = 2.5 eV on Fe), from cells of slightly less and more volume with the shape and atoms relaxed, at 0 K", "program": "dft", "known_error": "In our tests of r²SCAN on nine mostly stiff crystals without moments, the gap's dE/d ln V was on average 1.0 eV from the measured one and its dE/dP 7 meV per GPa, though a soft crystal's error per GPa can be many times that, and those tests say nothing of a magnet's slopes."}, "notes": ["The remaining notes are on the crystal's structure and ground state.", "In our tests on oxides, the gap in r²SCAN with a U missed measured ones by 0.5 eV on average, and was about as often too wide as too narrow.", "r²SCAN+U can choose the wrong magnetic order, or give one to a crystal that really has none."], "caution": "Some of these results are doubtful; see the notes after them.", "structure": {"cell": {"a": 5.739, "b": 7.355, "c": 7.246, "beta": 113.65}, "sites": [["Na", "2e", 0.3718, 0.25, 0.7986], ["Fe", "2a", 0, 0, 0], ["H", "4f", 0.3037, 0.5913, 0.3807], ["H", "4f", 0.4311, 0.0685, 0.3113], ["S", "2e", 0.8442, 0.25, 0.3039], ["O", "2e", 0.1061, 0.25, 0.4527], ["O", "2e", 0.6621, 0.25, 0.4071], ["O", "4f", 0.2143, 0.5859, 0.8274], ["O", "4f", 0.3399, 0.5469, 0.2681], ["F", "2e", 0.1197, 0.25, 0.9704]], "relaxed_in": "r²SCAN+U (U = 2.5 eV on Fe)", "starting_structure": "a calculated one from the Materials Project"}, "values": {"gap_slope_with_pressure_meV_per_GPa": null, "gap_slope_with_log_volume_eV": null, "least_direct_gap_slope_with_log_volume_eV": null, "log_moment_slope_with_log_volume": 0.01, "hydrostatic_bulk_modulus_GPa": 42.4}, "ground_state": {"method": "r²SCAN+U", "program": "dft", "energy_above_hull_meV_per_atom": 0, "band_gap_eV": 3.6, "magnetic_order": "antiferromagnetic"}, "notes_on_the_results": {"notes": ["With 2% less and more volume (steps of 0.02 in ln V), and the shape and atoms relaxed, in the same magnetic order, the pressure changes by +0.90 and −0.79 GPa, which is a bulk modulus of 42.4 GPa. Each 1% of volume changes a by 0.39%, b by 0.21% and c by 0.22%, and the angles too.", "The r²SCAN+U gap changes by −7 meV when squeezed and by −4 meV when stretched. Those make no single slope. The squeezed side alone gives a dE/d ln V of 0.34 eV and the stretched side −0.18, and neither counts as a result.", "The least direct gap changes by −4 meV when squeezed and by −4 meV when stretched. Those make no single slope. The squeezed side alone gives a dE/d ln V of 0.20 eV and the stretched side −0.21, and neither counts as a result.", "The integral of the spin density's size, which is 0.28 μB per atom, changes by −0.02% when squeezed and by +0.02% when stretched, so d ln m/d ln V is 0.01."]}, "run_times": {"this_property": ["r²SCAN+U relaxation in a fixed cell, 9 runs (28 atoms, 144 k-points, spin-polarised): from 84 s (4 steps) to 4.0 min (7 steps) on 16 vCPUs (AMD EPYC), summing to 23 min.", "r²SCAN+U single point with band energies, 3 runs (28 atoms, 144 k-points, spin-polarised): from 47 s to 91 s (both of those: bands at 85 k-points) on 16 vCPUs (AMD EPYC), summing to 3.3 min.", "Together these used 7.0 vCPU-hours."]}}